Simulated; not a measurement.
{"formula": "Ru2NbIn", "space_group": "Fm-3m", "property": "Bader charges", "method": {"name": "r²SCAN, with Bader's analysis of the density", "program": "our DFT code", "known_error": "In our tests on over 100 crystals, our DFT code's and VASP's mean charges of an element differed by 0.01 e in the median, and by about 0.3 e at most, in perchlorates, where our DFT code's match a calculation with all the electrons."}, "notes": ["A Bader charge is not an oxidation state: in a salt it's usually smaller, and in an alloy it also counts how the atoms share the space.", "Our own script averages the atoms' charges, and gives any maximum of the density on a bond between two like atoms of a non-metal or metalloid to those atoms.", "Electrons between the atoms, as in an electride, count as an atom's unless the density has a maximum there."], "structure": {"cell": {"a": 6.34}, "sites": [["Ru", "8c", 0.25, 0.25, 0.25], ["Nb", "4a", 0, 0, 0], ["In", "4b", 0.5, 0.5, 0.5]], "relaxed_in": "r²SCAN", "starting_structure": "a calculated one from the Open Quantum Materials Database"}, "values": {"mean_charges_e": {"Ru": -0.88, "Nb": 1.31, "In": 0.44}, "mean_basin_volumes_Å3": {"Ru": 18.0, "Nb": 13.1, "In": 14.7}}, "ground_state": {"method": "r²SCAN", "program": "our DFT code", "energy_above_hull_meV_per_atom": 0, "magnetic_order": "none"}, "run_times": {"this_property": ["Our DFT code, r²SCAN single point with Bader charges (4 atoms, 15×15×15 k-mesh): 11 s on 4 vCPUs (AMD EPYC)."]}}